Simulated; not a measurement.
{"formula": "Ba2MgSi2O7", "space_group": "P-42_1m", "property": "Seebeck coefficient against doping and temperature", "of": {"carriers": "holes"}, "method": {"name": "Boltzmann equation at a constant relaxation time, on r²SCAN's bands with spin–orbit coupling", "program": "The DFT code and BoltzTraP2 26.3.1", "known_error": "In our only tests with gaps over 1 eV in r²SCAN, on three oxides and TiCoSb, whose gaps reach 2.2 eV, it fell short of all 14 measured coefficients, typically by a third. Our checks add no k-points between the lines that a note describes, so a value can occasionally be off by several times what they show, above all where many bands cross near an edge, as in a supercell."}, "notes": ["Each mass is that of one parabolic band with as many holes and the same conductivity or Seebeck coefficient.", "The values without an axis are for grains of all orientations side by side.", "While one sign of carrier conducts, the coefficient depends on how the relaxation time changes with energy, and not on its length. The second set of values has scattering in proportion to the density of states, which in doped crystals missed measurements by more, nearly always falling short, and sometimes had the wrong sign.", "Doping only moves the Fermi level in the static crystal's bands, which is crude at 10²¹ per cm³. Phonon drag and polarons are left out, and whether the crystal can be so doped or so heated isn't calculated.", "The remaining notes are on the crystal's structure and ground state.", "The gap in r²SCAN is typically 20 to 30% too narrow, by our tests."], "caution": "Some of these results are doubtful; see the notes after them.", "structure": {"cell": {"a": 8.214, "c": 5.424}, "sites": [["Ba", "4e", 0.1648, 0.6648, 0.4899], ["Mg", "2a", 0, 0, 0], ["Si", "4e", 0.3629, 0.8629, 0.0448], ["O", "2c", 0, 0.5, 0.8616], ["O", "4e", 0.3593, 0.8593, 0.7487], ["O", "8f", 0.0778, 0.1944, 0.8226]], "relaxed_in": "r²SCAN", "starting_structure": "a calculated one from the Materials Project"}, "values": {"net_doping_per_cm3": [1e+18, 1e+19, 1e+20, 1e+21], "seebeck_coefficient_microvolt_per_K": {"300 K": [777, 579, 380, 182], "600 K": [834, 636, 437, 239], "900 K": [872, 674, 476, 278]}, "seebeck_coefficient_with_scattering_by_density_of_states_microvolt_per_K": {"300 K": [752, 554, 356, 162], "600 K": [814, 616, 417, 220], "900 K": [857, 659, 461, 263]}, "seebeck_coefficient_by_axis_microvolt_per_K": {"a": {"300 K": [780, 582, 384, 194], "600 K": [857, 659, 460, 264], "900 K": [898, 699, 501, 304]}, "c": {"300 K": [776, 577, 378, 177], "600 K": [823, 625, 426, 227], "900 K": [858, 660, 461, 263]}}, "conductivity_over_relaxation_time_1e18_per_ohm_m_s": {"300 K": [0.003, 0.03, 0.3, 2.8], "600 K": [0.002, 0.02, 0.19, 1.8], "900 K": [0.0014, 0.014, 0.14, 1.4]}, "conductivity_over_relaxation_time_by_axis_1e18_per_ohm_m_s": {"a": {"300 K": [0.0013, 0.013, 0.13, 1.1], "600 K": [0.00094, 0.0094, 0.094, 0.9], "900 K": [0.00078, 0.0078, 0.077, 0.75]}, "c": {"300 K": [0.0064, 0.064, 0.64, 6.0], "600 K": [0.004, 0.04, 0.4, 3.7], "900 K": [0.0028, 0.028, 0.28, 2.6]}}, "fermi_level_below_the_valence_band_top_eV": {"300 K": [-0.18, -0.12, -0.06, 0.0], "600 K": [-0.41, -0.3, -0.18, -0.05], "900 K": [-0.67, -0.49, -0.31, -0.12]}, "conductivity_mass_in_electron_masses": {"300 K": [9.4, 9.4, 9.5, 10], "600 K": [14, 14, 14, 15], "900 K": [20, 20, 20, 21]}, "seebeck_mass_in_electron_masses": {"300 K": [9.0, 9.0, 8.9, 8.2], "600 K": [7.0, 7.0, 7.0, 6.7], "900 K": [6.3, 6.3, 6.2, 6.1]}, "highest_power_factor_over_relaxation_time_1e10_W_per_m_K2_s": {"300 K": 9.1, "600 K": 11, "900 K": 11}, "doping_at_that_power_factor_per_cm3": {"300 K": 9e+20, "600 K": 1e+21, "900 K": 1e+21}, "seebeck_coefficient_at_that_power_factor_microvolt_per_K": {"300 K": 189, "600 K": 239, "900 K": 278}, "gap_of_these_bands_eV": 5.19}, "ground_state": {"method": "r²SCAN", "program": "dft", "energy_above_hull_meV_per_atom": 0, "magnetic_order": "none"}, "notes_on_the_results": {"notes": ["The holes are so heavy that they may hop rather than move in bands, which the calculation assumes.", "The bands have a gap of 5.19 eV, against a gap of 5.20 eV without spin–orbit coupling.", "Within 0.3 eV of their top, the valence bands have maxima at R (one valley, shared by 2 bands), at Z (one valley, 0.10 eV lower), at Z (one valley, 0.13 eV lower), at A (one valley, 0.15 eV lower) and further off at other points. Valleys with a barrier of under 15 meV between them count as one. Where two bands cross, the interpolation can make the crossing look like a valley.", "The sums count the calculated bands' states within 1.2 eV of the band edges, with BoltzTraP2's limit on the Fermi function's argument (fd._FD_XMAX) set to 60. For the second set, our script finds the mean squared velocity at each energy in bins of 0.005 meV, on up to eight randomly shifted k-meshes.", "BoltzTraP2 interpolated the bands from 202 k-points that symmetry leaves distinct, and misses further points near the edges by about 2 meV. The crystal's lattice planes lie up to 8.2 Å apart, so each k-point near a band edge was put on a line of 20 across the zone, at right angles to those planes. As a check, the sums were repeated with lines of half as many, with other random shifts. That changes the given tables of Seebeck coefficients and conductivities by 2% or less, with a coefficient's size taken as at least 86 μV/K and at most 500.", "The highest power factor is sought among the dopings of 10¹⁷ to 10²¹ per cm³ that give the coefficient the carriers' own sign, and leave the Fermi level within 0.5 eV of the gap. At 600 and 900 K it is still rising at one of those limits."]}, "run_times": {"this_property": ["r²SCAN+SOC single point with band energies, 3 runs (24 atoms, 24 k-points): from 40 s (bands at 24 k-points) to 7.7 min (bands at 167 k-points) on 16 vCPUs, summing to 9.7 min.", "BoltzTraP2, band interpolation and Boltzmann transport, 2 runs (24 atoms, 40 bands): 44 s (202 irreducible k-points) and 44 s (97 irreducible k-points) on 4 vCPUs (Intel Xeon).", "BoltzTraP2, band interpolation and search for valleys (24 atoms, 40 bands, 41 irreducible k-points): 2 s on 4 vCPUs (AMD EPYC).", "Together these used 2.7 vCPU-hours."]}}